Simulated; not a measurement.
{"formula": "SrSO4", "space_group": "Cmcm", "property": "spin–orbit splittings at the band edges", "method": {"name": "r²SCAN with spin–orbit coupling", "program": "dft", "known_error": "In our tests on 11 semiconductors with no atom heavier than tellurium, r²SCAN's split-off energies were typically 5% under the measured ones (in Carrier and Wei, arXiv:cond-mat/0403409), while its gaps are usually too narrow, and its spin splittings have had only one test against measurement (Sakano et al., arXiv:1205.3005)."}, "notes": ["The bands, and so the gap, were made self-consistent with spin–orbit coupling, with no atom moved.", "The crystal has an inversion, which with time reversal keeps every level twofold, so no band's spins are split.", "Coordinates of k are in the reciprocal axes of the conventional cell.", "The remaining notes are on the crystal's structure and ground state.", "The gap in r²SCAN is typically 20 to 30% too narrow, by our tests."], "values": {"r²SCAN_gap_without_the_coupling_eV": 6.56, "r²SCAN_gap_with_the_coupling_eV": 6.56, "valence_top_at": "zone-boundary point k = (1, 0, 0)", "conduction_bottom_at": "Γ", "valence_spin_splitting_meV": 0, "valence_spin_splitting_coefficient_α_eV_Å": 0, "conduction_spin_splitting_meV": 0, "conduction_spin_splitting_coefficient_α_eV_Å": 0}, "structure": {"cell": {"a": 7.275, "b": 6.503, "c": 7.376}, "sites": [["Sr", "4c", 0, 0.1598, 0.25], ["S", "4c", 0, 0.6606, 0.25], ["O", "8f", 0, 0.2037, 0.5887], ["O", "8g", 0.1643, 0.5262, 0.25]], "relaxed_in": "r²SCAN", "starting_structure": "a calculated one from the Alexandria database"}, "ground_state": {"method": "r²SCAN", "program": "dft", "energy_above_hull_meV_per_atom": 9, "magnetic_order": "none"}, "notes_on_the_results": {"notes": ["Without the coupling, neither edge is a threefold level that lies clear of the other bands, so no split-off energy is given.", "The remaining notes are on the crystal's structure and ground state.", "The crystal lies 9 meV per atom above another structure of this formula, one built by analogy with a form of SrSeO₄, in space group P2_1/c.", "Another structure of this formula, a measured one (COD 9004483) in space group Pnma, lies 7 meV per atom below the crystal."]}, "run_times": {"this_property": ["r²SCAN+SOC single point with band energies (12 atoms, 75 k-points, with a search for the band edges over many further k-points): 12 s on 16 vCPUs (AMD EPYC)."]}}